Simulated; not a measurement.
{"formula": "Ta4Ir", "space_group": "I4/m", "property": "orbital make-up of the electronic states", "method": {"name": "r²SCAN, with Löwdin's projections of the states", "program": "our DFT code", "known_error": "In our tests on 61 crystals, our DFT code and VASP agreed within 0.05 eV on a centre and 1 point on a share nine times in ten, but another choice of orbitals often changes a share by 10 to 60% of itself, and typically moves a centre by 0.1 eV, or by 0.3 for an early metal's d and 0.7 for a metal's p."}, "notes": ["Our DFT code projects the states on free atoms' orbitals, made orthogonal by Löwdin's method, and our own script averages over energy, so counts and shares are approximate.", "A shell's centre is the mean energy of the middle 80% of its filled states, over all its element's atoms, and its marks are the means around their 10% and 90% points. Its count includes its share of the bonds, so a formally empty shell has one too.", "Energies are from the Fermi level, and states are counted down to −12 eV, or −17 for Ta 5d. A shell may have gaps between its marks, so its centre is a mean and needn't be a level. Weight in a distant band can pull a mark far out, and the centre too.", "Densities of states are of both spins, and are converged to about 5%, except beside narrow peaks and in dips. Those at the Fermi level are averaged over about 0.1 eV, so beside a steep edge they take in its tail.", "The rest of the states lies in shells that aren't named, such as most elements' outer s, or in no orbital, as between the atoms. Most metals' empty p shells aren't projected on, so their neighbours' counts and shares take in part of that weight.", "These states are calculated without spin–orbit coupling, which would split Ir 5d and Ta 5d."], "structure": {"cell": {"a": 7.172, "c": 3.325}, "sites": [["Ta", "8h", 0.2022, 0.4009, 0], ["Ir", "2a", 0, 0, 0]], "relaxed_in": "r²SCAN", "starting_structure": "a calculated one from the Alexandria database"}, "values": {"filled_shells": {"Ta 5d": {"electrons_per_atom": 4.0, "centre_eV": -2.36, "lower_mark_eV": -4.9, "upper_mark_eV": -0.6}, "Ir 5d": {"electrons_per_atom": 7.8, "centre_eV": -3.76, "lower_mark_eV": -5.2, "upper_mark_eV": -1.6}}, "states_at_the_fermi_level_per_eV_per_atom": 0.55, "mean_states_per_eV_per_atom_in_ranges_from_the_fermi_level": {"−1.5 to 0 eV": 0.95, "−0.3 to 0 eV": 0.54, "0 to 0.3 eV": 0.58, "0 to 1.5 eV": 0.73}, "shares_at_the_fermi_level_percent": {"Ta 5d": 70, "Ir 5d": 12, "the rest": 18}, "states_at_the_fermi_level_per_eV_per_atom_of_its_element": {"Ta 5d": 0.48, "Ir 5d": 0.33}}, "ground_state": {"method": "r²SCAN", "program": "our DFT code", "energy_above_hull_meV_per_atom": 94, "magnetic_order": "none"}, "notes_on_the_results": {"notes": ["Within 1.5 eV of the Fermi level the density of states, per eV and atom and averaged over about 0.1 eV, is highest (1.37) at −1.20 eV. Within 1.5 eV of the Fermi level it is lowest (0.51) at −0.10 eV."]}, "run_times": {"this_property": ["Our DFT code, r²SCAN single point with density of states (5 atoms, 12×12×12 k-mesh, 22×22×22 k-mesh for the density of states): 39 s on 16 vCPUs (Intel Xeon)."]}}